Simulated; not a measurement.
{"material": "amorphous Ti₆₆La₃₄ oxide", "nominal_atomic_percent": {"La": 12.01, "O": 64.66, "Ti": 23.32}, "how_its_cells_were_made": "The learned potential PET-MAD-S 1.6 cooled 6 melts of about 100 atoms (starting temperature 3200 to 4100 K) at 70 to 90 K/ps, with its pressure corrected to DFT's, to 45% of their starting temperature, and then to 300 K in a few ps. VASP, in r²SCAN+rVV10 without spin, then relaxed each glass's atoms and volume at 0 K. Springs kept the hot anions from pairing. So fast a quench leaves more disorder than a real glass has, and the composition may really crystallise or unmix.", "cell": "Number 5 of 6. One cell's values scatter about the glass's.", "atoms_in_the_cell": {"La": 12, "O": 64, "Ti": 23}, "structure": {"method": "A learned potential's quench, last relaxed in r²SCAN+rVV10 by our DFT code.", "cubic_cell_side_angstrom": 10.837, "positions_angstrom": {"La": [[8.36, 2.67, 4.82], [5.17, 5.6, 9.75], [1.1, 9.93, 10.27], [4.89, 10.5, 8.89], [6.56, 2.3, 1.27], [6.4, 6.01, 2.99], [9.5, 7.12, 7.82], [3.15, 0.27, 2.56], [0.45, 0.16, 6.6], [4.52, 2.89, 5.91], [9.54, 7.66, 1.34], [1.25, 5.5, 10.81]], "O": [[1.3, 7.85, 0.72], [6.66, 9.93, 10.46], [10.45, 1.92, 0.99], [2.84, 2.58, 3.54], [8.15, 3.82, 2.52], [4.22, 2.04, 1.37], [6.11, 9.53, 6.86], [7.61, 6.2, 0.75], [0.96, 4.43, 4.48], [7.61, 5.73, 8.68], [7.43, 8.81, 1.92], [2.36, 6.69, 4.87], [5.51, 7.78, 8.83], [8.42, 7.15, 3.68], [8.87, 4.62, 6.45], [0.62, 3.28, 8.91], [2.53, 5.67, 2.29], [4.06, 10.19, 4.58], [2.85, 9.4, 8.68], [9.54, 8.92, 6.08], [8.93, 0.63, 6.16], [3.82, 9.49, 0.6], [10.71, 5.3, 2.08], [9.5, 9.65, 0.09], [6.45, 3.37, 7.47], [8.35, 1.06, 2.68], [2.16, 1.89, 6.06], [2.69, 1.01, 9.98], [8.92, 3.0, 8.56], [6.72, 4.45, 5.02], [4.91, 7.31, 4.52], [9.85, 6.45, 10.1], [10.58, 2.56, 6.08], [5.12, 7.54, 1.58], [9.55, 9.76, 3.14], [9.67, 3.99, 0.06], [6.96, 3.82, 10.29], [0.17, 7.48, 3.7], [10.41, 2.56, 3.37], [0.99, 10.73, 1.69], [5.81, 10.68, 2.27], [4.3, 4.71, 4.07], [8.51, 9.26, 8.37], [10.36, 0.62, 9.1], [2.92, 4.56, 6.4], [2.39, 3.57, 0.78], [0.79, 0.65, 4.16], [3.84, 7.9, 6.59], [7.26, 0.63, 8.21], [3.39, 6.47, 0.0], [0.5, 8.57, 8.24], [6.09, 1.51, 4.68], [3.38, 3.92, 9.15], [5.19, 5.72, 6.96], [1.8, 9.12, 5.93], [7.27, 9.9, 4.79], [8.21, 1.47, 10.44], [7.35, 7.01, 6.47], [4.67, 0.79, 6.82], [5.33, 1.91, 9.78], [2.8, 8.6, 2.98], [0.34, 5.31, 7.43], [5.13, 4.42, 1.54], [2.42, 6.4, 8.43]], "Ti": [[3.17, 7.8, 1.24], [10.22, 3.71, 7.4], [5.67, 7.66, 7.1], [7.04, 2.38, 8.89], [3.52, 2.45, 10.44], [1.17, 5.88, 3.53], [9.84, 3.65, 1.92], [5.51, 10.78, 5.46], [2.18, 8.17, 7.63], [5.8, 9.2, 1.11], [8.04, 10.06, 6.75], [8.33, 5.23, 10.28], [10.49, 0.66, 2.61], [3.52, 3.94, 2.26], [9.56, 8.3, 4.34], [1.28, 2.54, 4.63], [3.15, 8.5, 4.76], [8.39, 10.5, 9.8], [3.97, 5.95, 5.35], [7.57, 10.29, 3.05], [10.09, 2.24, 9.96], [2.09, 4.7, 7.93], [7.08, 5.14, 6.66]]}}, "density": {"method": "The volume that VASP's r²SCAN+rVV10 gave after the learned potential's quench.", "known_error": "It was 4% from the measured density (root mean square) in 45 oxide glasses and dense films.", "g_per_cm3": 4.95}, "thermal_conductivity": {"method": "Calculated by the harmonic theory of Allen and Feldman, in r²SCAN+rVV10 without spin, by our plane-wave PAW DFT code. That relaxed the cell's atoms again at its volume, to 0.003 eV/Å, and found its force constants by perturbation theory, at 500 eV and Γ. They were interpolated to 4×4×4 wavevectors, with the long-ranged forces of the Born charges. A mode's diffusivity sums its couplings to the others by the heat flux, and we gave that sum's delta function a Gaussian's standard deviation of 1.1 meV, which is four spacings of the lower half of the modes. The modes have Bose–Einstein statistics, and the structure is frozen at every temperature. Anharmonicity, the long free paths of sound waves, any electrons' heat and a film's interfaces are left out.", "known_error": "It usually reads low, and it failed its check on films. For about 55 bulk oxide glasses at room temperature, it gave a median 0.8 of the measured value, and 0.65 to 1.1 for eight in ten. About a quarter of those were measured as diffusivities, which we multiplied by our own heat capacities. For 19 oxide and nitride films the median was 0.8 too, but that range was 0.5 to 1.6, and it predicted the changes between one laboratory's films no better than assuming none. In–Zn and In–Ga–Zn oxides read 0.45 to 0.75, and no oxide of Hf or Zr could be checked. Other temperatures are nearly unchecked, and the cold values can be much lower still, as Si₃N₄'s was at 100 K.", "at_300_k_w_per_m_k": 0.906, "along_x_y_and_z_at_300_k_w_per_m_k": [0.911, 0.902, 0.905], "by_temperature_w_per_m_k": {"100 K": 0.439, "150 K": 0.617, "200 K": 0.747, "250 K": 0.84, "300 K": 0.906, "400 K": 0.989, "500 K": 1.04, "600 K": 1.06}}, "dielectric_response": {"method": "Perturbation theory in r²SCAN+rVV10 by our DFT code, on a shifted 2×2×2 mesh, with the ions' part from the harmonic modes at Γ. One soft mode can dominate that part in a cell.", "known_error": "These weren't themselves checked against measurements. In 356 oxide cells both constants were a median 2% above those of a method in VASP, whose static constant erred by about 25% against measured oxides. That one was 1.6 to 1.8 times too high for five of nine films with much La or Zr, and only 0.4 to 0.6 of the four highest measured constants, those of Nb₂O₅, SrTa₂O₆, LaLuO₃ and a bismuth borate.", "electronic_dielectric_constant": 4.85, "static_dielectric_constant": 28.1, "mean_born_charges_e": {"La": 4.43, "O": -2.55, "Ti": 4.78}}, "run_times": ["r²SCAN+rVV10 relaxation, perturbation theory with a field and Allen–Feldman sums in our DFT code (99 atoms): 574 s on 16 vCPUs (AMD EPYC)."]}